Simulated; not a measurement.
{"material": "amorphous Si₃₀Te₇₀ oxide", "family": "optical oxide films and glasses", "design": {"base": "Te", "second": "Si", "second_percent": 30, "third": null, "third_percent": 0, "fourth": null, "fourth_percent": 0}, "nominal_atomic_percent": {"O": 66.67, "Si": 10.0, "Te": 23.33}, "method": "One cell of this glass, which learned potentials quenched from the melt and DFT then relaxed. One cell's values scatter about the glass's. Springs kept the hot anions from pairing. So fast a quench leaves more disorder than a real glass has, and the composition may really crystallise or unmix. VASP then calculated the cells in r²SCAN+rVV10 at one k-point, without spin. A cell counts as relaxed if no force is over 0.15 eV/Å. A learned potential proposes how the ions follow a strain or a field, and directions in which it slides are pinned. That can leave one cell's modulus a fifth too high. The moduli are Voigt's averages, an upper bound. Neighbours are counted within 1.32 times the cation's usual distance to its three nearest anions, and their means are over the cations. The mean bond length averages each kind of bond's median. The formation energy is from the elements' crystals and molecules, whose runs had their own cutoff and k-meshes, with no correction. The electrons' responses are plain r²SCAN's. The spectrum is of independent electrons on a finer mesh, with the empty bands raised by HSE06's shift. Tauc's line is fitted where α is 30,000 to 200,000 per cm, and no gap is given where it ends well below the cells' lowest transitions. The index is at 633 nm, from ε∞ in a finite field, with that spectrum's dispersion.", "check_against_measurements": {"summary": "Against measurements on dense films and bulk glasses of oxides and oxynitrides, this method's mean error, and its root-mean-square error in a change, were: density 1% low and 5% (45 cases); Young's modulus 18% low and 21% (29 cases); index 1% high and 3% (34 cases); dielectric constant κ 3% low and 37% (76 cases); Tauc gap 13% low and 23% (31 cases, and 1 with no value). Over amorphous materials of all sorts, they were 1% high and 2% for 50 bond lengths, and 1% high and 13% for 53 coordination numbers. No formation energy or thermal conductivity was compared.", "properties": {"density": {"bar": "met", "least_change_taken_as_resolved": "12%"}, "Young's modulus": {"bar": "missed, with an error in a change of 21% (23% among films), against a bar of 11% and 64% for predicting no change", "least_change_taken_as_resolved": "26%"}, "refractive index": {"bar": "missed, with an error in a change of 4.1% among films, against a bar of 3.5% and 19% for predicting no change", "least_change_taken_as_resolved": "7%"}, "dielectric constant κ": {"bar": "missed, with an error in a change of 37% (45% among films), against a bar of 15% and 90% for predicting no change", "least_change_taken_as_resolved": "57%"}, "Tauc gap": {"bar": "missed, with an error in a change of 23%, against a bar of 9% and 39% for predicting no change", "least_change_taken_as_resolved": "26%"}, "mean bond length": {"bar": "missed, with an error in a change of 2.7% among films, against a bar of 2% and 22% for predicting no change", "least_change_taken_as_resolved": "4%"}, "mean coordination number": {"bar": "missed, with an error in a change of 13% (15% among films), against a bar of 10% and 69% for predicting no change", "least_change_taken_as_resolved": "17%"}}}, "atoms_in_the_cell": {"O": 66, "Si": 10, "Te": 23}, "density_g_per_cm3": 4.734, "youngs_modulus_gpa": 48.898, "mean_coordination": 4.061, "mean_bond_length_angstrom": 1.867, "formation_energy_ev_per_atom": -1.625, "static_dielectric_constant": 14.197, "refractive_index": 2.014, "tauc_gap_ev": 3.621, "bulk_modulus_gpa": 30.926, "shear_modulus_gpa": 19.773, "electronic_dielectric_constant": 3.848, "hse06_gap_between_levels_at_gamma_ev": 3.505, "failures": [], "structure_from_the_learned_potential": {"cubic_cell_side_angstrom": 11.28, "positions_angstrom": {"O": [[5.371, 5.921, 10.577], [9.961, 0.647, 3.133], [0.1, 6.442, 5.367], [6.878, 6.056, 7.149], [1.394, 9.077, 0.764], [5.947, 8.245, 2.202], [2.382, 5.999, 4.195], [9.454, 8.727, 9.337], [5.923, 1.31, 8.218], [10.556, 6.14, 8.676], [1.11, 4.514, 9.976], [4.598, 3.761, 0.878], [1.416, 8.287, 7.966], [5.47, 8.026, 9.018], [0.536, 2.295, 1.706], [10.936, 10.798, 7.851], [11.185, 2.573, 7.814], [8.403, 5.22, 10.459], [7.858, 7.539, 0.23], [9.689, 10.094, 4.894], [2.683, 0.767, 3.762], [7.37, 0.534, 1.794], [0.027, 4.862, 3.32], [8.673, 1.679, 8.656], [10.31, 8.274, 0.557], [4.596, 5.912, 5.792], [7.332, 1.125, 5.914], [3.604, 7.955, 10.901], [2.48, 2.683, 8.217], [2.674, 2.465, 10.841], [5.288, 1.192, 11.13], [8.594, 9.518, 2.373], [4.709, 5.149, 3.229], [10.353, 10.743, 10.624], [1.494, 5.401, 7.428], [4.433, 7.728, 4.257], [0.398, 9.057, 5.633], [9.283, 7.846, 6.684], [3.671, 2.442, 5.66], [5.178, 1.86, 3.246], [7.016, 2.976, 10.372], [6.185, 10.0, 7.318], [3.405, 6.261, 8.898], [1.578, 0.501, 9.538], [9.463, 2.764, 5.711], [4.866, 10.345, 3.541], [6.935, 6.456, 4.443], [1.365, 3.935, 5.397], [2.482, 10.252, 5.677], [3.397, 8.485, 2.182], [8.299, 4.244, 8.082], [7.845, 2.547, 3.709], [9.446, 5.79, 1.584], [5.607, 3.979, 8.122], [3.601, 10.49, 0.493], [0.67, 1.102, 5.635], [7.193, 10.785, 9.816], [3.911, 8.88, 7.162], [8.987, 2.779, 1.267], [2.105, 4.485, 1.584], [0.836, 6.592, 1.241], [6.978, 3.76, 5.846], [7.269, 8.975, 4.458], [0.115, 8.411, 3.074], [4.495, 10.425, 9.349], [6.857, 5.399, 1.458]], "Si": [[6.888, 4.442, 7.286], [8.182, 5.975, 0.573], [0.304, 8.109, 1.52], [3.979, 6.099, 4.273], [4.684, 8.863, 3.079], [4.46, 7.025, 9.828], [0.945, 5.301, 4.592], [7.9, 2.526, 5.335], [3.005, 9.017, 0.705], [5.002, 9.38, 8.209]], "Te": [[5.484, 10.626, 11.018], [10.316, 1.274, 6.777], [0.503, 10.228, 9.393], [8.787, 3.366, 9.701], [6.867, 2.298, 2.1], [2.849, 2.776, 1.4], [0.019, 4.866, 1.421], [1.172, 10.992, 4.451], [4.935, 5.617, 1.232], [7.49, 0.13, 7.962], [8.991, 7.068, 8.395], [4.406, 0.869, 4.691], [6.053, 7.26, 5.909], [8.307, 10.813, 3.793], [2.824, 3.907, 6.714], [2.226, 8.353, 6.301], [1.073, 2.499, 9.573], [5.316, 2.575, 9.52], [7.654, 7.776, 3.017], [8.92, 9.336, 11.116], [1.361, 6.246, 9.095], [10.214, 1.329, 1.367], [10.266, 8.042, 4.872]]}}, "structure_relaxed_by_dft": {"cubic_cell_side_angstrom": 11.443, "positions_angstrom": {"O": [[5.469, 6.076, 10.726], [10.042, 0.551, 3.003], [0.17, 6.593, 5.384], [6.974, 6.105, 7.183], [1.467, 9.139, 0.805], [6.06, 8.378, 2.308], [2.456, 6.045, 4.256], [9.717, 8.732, 9.504], [5.967, 1.311, 8.316], [10.75, 6.216, 8.701], [1.158, 4.64, 10.013], [4.692, 3.925, 0.833], [1.479, 8.451, 8.059], [5.504, 8.147, 9.117], [0.249, 2.36, 1.629], [11.224, 11.012, 8.078], [11.272, 2.577, 7.967], [8.549, 5.231, 10.629], [8.084, 7.603, 0.211], [9.886, 10.229, 4.869], [2.663, 0.753, 3.887], [7.353, 0.568, 1.866], [0.072, 4.951, 3.376], [8.676, 1.744, 8.731], [10.503, 8.357, 0.658], [4.689, 5.964, 5.805], [7.407, 1.064, 6.09], [3.682, 8.075, 11.067], [2.426, 2.743, 8.271], [2.735, 2.707, 10.916], [5.275, 1.217, 11.203], [8.655, 9.631, 2.382], [4.789, 5.287, 3.203], [10.609, 10.768, 10.821], [1.595, 5.565, 7.487], [4.489, 7.825, 4.307], [0.418, 9.191, 5.712], [9.507, 7.974, 6.756], [3.636, 2.467, 5.764], [5.13, 1.88, 3.352], [7.066, 3.019, 10.479], [6.247, 10.156, 7.452], [3.455, 6.363, 9.068], [1.59, 0.63, 9.857], [9.577, 2.643, 5.826], [4.888, 10.463, 3.682], [7.023, 6.583, 4.504], [1.367, 4.035, 5.493], [2.467, 10.44, 5.82], [3.517, 8.62, 2.187], [8.424, 4.341, 8.216], [7.882, 2.434, 3.867], [9.608, 5.828, 1.602], [5.741, 4.016, 8.233], [3.641, 10.621, 0.459], [0.615, 1.098, 5.775], [7.204, 10.989, 9.947], [3.974, 9.015, 7.235], [8.876, 2.834, 1.46], [2.132, 4.481, 1.644], [0.868, 6.668, 1.355], [7.137, 3.742, 5.98], [7.45, 9.102, 4.529], [0.177, 8.549, 3.143], [4.53, 10.545, 9.473], [6.981, 5.508, 1.436]], "Si": [[7.016, 4.49, 7.387], [8.354, 6.025, 0.568], [0.37, 8.209, 1.589], [4.052, 6.193, 4.289], [4.757, 8.993, 3.152], [4.517, 7.155, 9.97], [0.994, 5.403, 4.657], [7.992, 2.451, 5.489], [3.083, 9.139, 0.713], [5.046, 9.515, 8.316]], "Te": [[5.521, 10.817, 11.126], [10.452, 1.244, 6.954], [0.654, 10.46, 9.607], [8.838, 3.391, 9.807], [6.965, 2.338, 2.218], [3.05, 2.908, 1.298], [0.034, 4.955, 1.489], [1.158, 11.168, 4.596], [5.088, 5.788, 1.218], [7.532, 0.12, 8.085], [9.211, 7.168, 8.44], [4.403, 0.883, 4.769], [6.116, 7.299, 5.982], [8.467, 10.924, 3.805], [2.84, 3.941, 6.773], [2.268, 8.529, 6.399], [1.095, 2.636, 9.695], [5.396, 2.598, 9.594], [7.763, 7.906, 3.094], [9.159, 9.354, 11.256], [1.413, 6.36, 9.162], [10.147, 1.399, 1.298], [10.485, 8.184, 4.91]]}}, "run_times": ["melt and quench on the learned potential PET-MAD-S 1.6 (with VASP's single points, to correct its pressure), 6 runs (99 to 102 atoms): 5,540 to 8,357 s each on 4 vCPUs (AMD EPYC).", "r²SCAN+rVV10 relaxation in VASP, 6 runs (99 to 102 atoms): 455 to 851 s each on 16 vCPUs (AMD EPYC).", "r²SCAN response to a field in VASP, 4 runs (99 to 102 atoms): 1,067 to 2,328 s each on 16 vCPUs (AMD EPYC, Intel Xeon).", "r²SCAN+rVV10 force constants in VASP, 4 runs (99 to 102 atoms): 450 to 661 s each on 16 vCPUs (AMD EPYC, Intel Xeon).", "r²SCAN+rVV10 elastic constants in VASP, 6 runs (99 to 102 atoms): 787 to 1,238 s each on 16 vCPUs (AMD EPYC, Intel Xeon).", "HSE06 levels in VASP, 4 runs (99 to 102 atoms): 152 to 298 s each on 16 vCPUs (AMD EPYC).", "r²SCAN optical spectrum in VASP, 4 runs (99 to 102 atoms): 433 to 935 s each on 16 vCPUs (AMD EPYC, Intel Xeon).", "r²SCAN response to a field in VASP (again, by damped steps, as the Born charges had missed their sum rule) (99 atoms): 2,824 s on 16 vCPUs (AMD EPYC)."]}